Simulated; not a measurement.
{"formula": "NaCaF4", "space_group": "C2/m", "property": "refractive index and optical absorption", "method": {"name": "r²SCAN by independent particles, moved to HSE06's gap, without excitons, local fields, phonons or spin–orbit coupling", "program": "dft", "known_error": "We have no test on magnets, and in our tests on 54 other crystals with direct gaps over 1.2 eV, it missed the refractive index measured below the gap by 3% on average."}, "notes": ["The onsets share the error of HSE06's gap. We have no test on such magnets, and in our tests on 44 magnetic insulators of 3d metals HSE06 missed the measured gap by 0.7 eV on average.", "Coordinates of k are in the reciprocal axes of the conventional cell.", "The remaining notes are on the crystal's structure and ground state.", "Where the moments lie on non-metals, the gap in r²SCAN can be far narrower than a hybrid functional's.", "r²SCAN can choose the wrong magnetic order, or give one to a crystal that really has none."], "caution": "Some of these results are doubtful; see the notes after them.", "values": {"refractive_index_at_long_wavelengths": 1.74, "electronic_permittivity": 3.04, "refractive_index_at_589_nm": 2.03, "refractive_index_at_589_nm_by_polarisation": {"along b": 1.4, "at 50° from c": 1.4, "at 39° from a": 2.9}, "birefringence_at_long_wavelengths": 0.897, "birefringence_at_589_nm": 1.501, "abbe_number": null, "onset_of_direct_absorption_at_1_per_μm_eV": 2.69, "onset_above_band_gap_eV": 0.1, "onset_of_direct_absorption_at_10_per_μm_eV": 2.74, "direct_absorption_at_589_nm_per_μm": 0, "efficiency_of_an_ideal_solar_cell_0.5_μm_thick_by_direct_absorption_percent": 8.5}, "structure": {"cell": {"a": 6.407, "b": 4.011, "c": 6.201, "beta": 101.52}, "sites": [["Na", "2a", 0, 0, 0], ["Ca", "2d", 0, 0.5, 0.5], ["F", "4i", 0.1386, 0, 0.3715], ["F", "4i", 0.3941, 0, 0.1025]], "relaxed_in": "r²SCAN", "starting_structure": "a calculated one from the Alexandria database"}, "ground_state": {"method": "r²SCAN", "program": "dft", "energy_above_hull_meV_per_atom": 45, "magnetic_order": "ferromagnetic", "kind_of_order_is_decided_in_this_method": false}, "notes_on_the_results": {"notes": ["Every transition is moved up by 1.38 eV, which makes the least direct gap 2.69 eV, as in HSE06. The band gap in HSE06 is 2.59 eV, and without phonons nothing is absorbed between the two.", "The transition across r²SCAN's least direct gap, at the zone-boundary point k = (1, 0, −0.5), is weak: its Kane energy 2|p|²/m is 0.75 eV, as a mean over polarisations. No transition at that point up to 3.0 eV higher has a mean Kane energy of 1 eV. But absorption is strong just above that gap, so the transition across the least direct gap doesn't describe the edge.", "Some polarisation reaches 1 per μm at 2.69 eV, and at 3.21 eV all of them do, a spread of 0.51 eV. The first polarisation lies at 39° from c and the last at 50° from a, 90° apart.", "Up to 10 eV, the mean ε₂, smoothed by 0.1 eV, has peaks of 11 at 2.9 eV, 1.4 at 4.1 eV and 1.2 at 5.0 eV.", "The mean index rises by 0.5574 from 656 to 486 nm, for an Abbe number of 1.9, which doesn't count, since the crystal absorbs at or near those wavelengths.", "Sunlight (AM1.5G) offers 5.1 mA/cm² above the band gap of 2.59 eV, of which a film 500 nm thick on a mirror, with no reflection at its front, absorbs 4.1 by direct transitions. With only the radiative loss of a perfect absorber with that gap, a film's efficiency would be 8.5%. That is as uncertain as the absorption near the edge.", "The shift exceeds the gap that it corrects, so the strength of the absorption near the edge is uncertain. Where that absorption is strong, the index is uncertain too, even at long wavelengths. In a magnet one shift for all transitions is crude, and those within an ion's own shell, which colour many such crystals, are missing.", "The remaining notes are on the crystal's structure and ground state.", "The magnetic order is undecided, since the lowest states are too close to rank with confidence."]}, "run_times": {"this_property": ["HSE06 single point with band energies (6 atoms, 108 k-points, bands at 7 k-points, spin-polarised): 12 s on 16 vCPUs (Intel Xeon).", "r²SCAN single point with independent-particle optics (6 atoms, 512 k-points, 47 bands, k·p interpolation between the k-points, spin-polarised): 80 s on 4 vCPUs (Intel Xeon).", "r²SCAN single point with independent-particle optics (6 atoms, 512 k-points, 1 k-point for the optics, 14 empty bands, spin-polarised): 31 s on 4 vCPUs (Intel Xeon).", "Together these used 11 vCPU-minutes."]}}